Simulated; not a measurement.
{"formula": "YBiO4", "space_group": "P2/c", "property": "point defect", "of": {"defect": "Dy on Y's site"}, "method": {"name": "r²SCAN supercell at one k-point, searched from several starting structures in PBEsol, corrected for its size, and set against HSE06's band edges, with the 4f electrons of Dy held in the core, as many as Dy³⁺ has", "program": "VASP 6.6.1, with our DFT code for the band edges and the permittivity, and pydefect 0.10.1 for the correction", "known_error": "This sort of defect wasn't checked systematically, but donors' levels deeper than 0.1 eV were 0.4 eV from measured ones on average, and anion vacancies' 0.6 eV; any level at which the 4f shell of Dy gains or loses an electron is missing, and so is any charge that needs one; formation energies were 0.5 eV off for Schottky and Frenkel pairs, nearly all in halides, and a like calculation of neutral oxygen vacancies was 0.8 eV off."}, "notes": ["Charges from +4 to −2 were calculated, in a supercell of 72 atoms whose images lie 9.6 Å apart. There, at one mean-value k-point, away from Γ, VASP relaxed 22 defect structures with PBEsol, and then, with r²SCAN, the best at each charge that the defect held. A relaxation stops, often at its first step in the second functional, once it is predicted to gain under 4 meV more in the first or 8 meV in the second, and that gain is counted. One that runs out of steps may have up to 50 meV left. The size correction (after Kumagai and Oba) uses a static permittivity of 18 to 32 by axis.", "The 4f electrons of Dy are held in the core, so any band edge, level or trapping that they would bring is left out.", "The remaining notes are on the crystal's structure and ground state.", "The gap in r²SCAN is typically 20 to 30% too narrow, by our tests."], "caution": "Some of these results are doubtful; see the notes after them.", "structure": {"cell": {"a": 5.251, "b": 5.509, "c": 5.469, "beta": 94.39}, "sites": [["Y", "2e", 0, 0.2341, 0.25], ["Bi", "2f", 0.5, 0.7147, 0.25], ["O", "4g", 0.2442, 0.0593, 0.5709], ["O", "4g", 0.2529, 0.4508, 0.9779]], "relaxed_in": "r²SCAN", "starting_structure": "a calculated one, made by putting other elements into a structure from the Materials Project or the Crystallography Open Database and relaxing it with the learned potential PET-OMat"}, "values": {"host_band_gap_eV": 2.16, "stable_charges": null, "transition_levels": [{"charges": "+3/+2", "above_valence_band_eV": null, "below_conduction_band_eV": null}, {"charges": "+2/0", "above_valence_band_eV": null, "below_conduction_band_eV": null}], "formation_energy_with_fermi_level_at_valence_band_top_eV": {"+3": -1.91, "+2": null, "0": 0.06}, "formation_energy_with_fermi_level_in_mid_gap_eV": 0.06, "growth_for_these_energies": {"chemical_potentials_from_elements_at_0_K_eV": {"Dy": -9.78, "Y": -9.66}, "in_equilibrium_with": ["solid Y₃BiO₇ (structure by analogy)", "solid Bi₄O₇ from the Materials Project", "solid DyBiO₄ (structure by analogy)"]}, "unpaired_electrons_outside_4f_shells": {"+3": 1, "+2": 0, "0": 0}}, "ground_state": {"method": "r²SCAN", "program": "our DFT code", "energy_above_hull_meV_per_atom": 0, "magnetic_order": "none"}, "notes_on_the_results": {"notes": ["Aligned by the mean electrostatic potential, HSE06's valence-band top lies 0.81 eV below r²SCAN's, and its conduction-band bottom 0.22 eV above r²SCAN's, whose gap is 1.12 eV with the supercell's settings. These values leave out spin–orbit coupling, which widens the ground state's gap by 0.03 eV. Unless it is said below, a deep level stays put while those edges move, so its depth changes by that edge's shift.", "At a charge of 0, it has 8 O at 2.30 to 2.46 Å, where Y had 8 O at 2.30 to 2.47 Å. At a charge of +3, with one unpaired electron and 89% of the atoms' spin on two O, it has 8 O at 2.22 to 2.39 Å, where Y had 8 O at 2.30 to 2.47 Å, and lies 0.4 Å off the site, and two O have formed a bond of 1.36 Å.", "By these energies the crystal can't form from O₂ at 1000 K and 1 bar (−1.10 eV for O), so the growth that needs the least of that gas is taken, whether or not it is the best.", "The following capture's numbers are only for information, and aren't settled, since one of its two states is never stable. At a charge of +1 the defect can capture an electron from the conduction-band bottom, which frees 1.83 eV. The atoms then move, by 2.6 amu^½ Å in mass-weighted distance, and give 0.64 eV to phonons, so the emission peaks at 1.19 eV. Of that relaxation, 0.24 eV is the correction for the cell's size, mostly for the ions' polarisation beyond it. The motion and its forces are only those within the cell. By the forces that set off that motion, the phonons' mean energy is 43 meV, and so the Huang–Rhys factor is 15. That makes the band 0.39 eV wide at half its height in the cold, and 0.47 eV at 300 K. The two states' parabolas cross 0.56 eV up, which is the classical barrier to capture without light. Any error in HSE06's gap passes into these energies. This capture is at the level (+1/0), 0.33 eV above the valence-band top and 1.83 eV below the conduction-band bottom. That isn't among the levels above, since the state at a charge of +1 misses being stable by 0.33 eV where it comes nearest. In that state the hole traps itself. It is shared by two O, which close from 2.92 to 2.69 Å and hold 49% and 23% of its orbital.", "The closed shell at a charge of +2 came out unstable beside a stable open one, from whose structure it wasn't started. So a lower form or spin of it may have been missed, and its energy and levels aren't settled.", "These numbers aren't settled, and are only for information. The charges that came out stable are +3 and 0. With the Fermi level at the valence-band top, the formation energy came out at −0.69 eV at a charge of +2. Counted from the valence-band top, the runs put the level (+3/0) at 0.66 eV.", "With the Fermi level at the valence-band top, the formation energy is −0.27 eV at a charge of +1. By these runs that charge is never stable.", "With the Fermi level less than 0.64 eV above the valence-band top its energy is below zero, so it would form until it had pushed the Fermi level back.", "Its structure at a charge of +2 isn't described here, and may differ by bonds that are broken or made. An electron that might trap itself beside it wasn't sought. Only the nearest neighbours are listed, so longer bonds may be left out."]}, "run_times": {"this_property": ["Our DFT code, r²SCAN single point (12 atoms, 60 k-points): 5 s on 4 vCPUs (Intel Xeon 6975P-C).", "Our DFT code, HSE06 single point with band energies (12 atoms, 90 k-points, bands at 1 k-point): 70 s on 16 vCPUs (AMD EPYC).", "Our DFT code, r²SCAN single point with band energies (12 atoms, 126 k-points, bands at 4 k-points): 10 s on 4 vCPUs (AMD EPYC).", "Our DFT code, r²SCAN DFPT Γ-point phonons, permittivity and Born charges with their ground state (12 atoms, 150 k-points, further k-points of its own for the field's response): 2.1 min on 16 vCPUs (AMD EPYC).", "pydefect, finite-size charge corrections, 30 runs: 2 to 6 s each on 4 vCPUs, summing to 95 s.", "Its runs, timed or not, include those on the perfect crystal, and any on an element, but not those behind its hull of competing phases."]}}